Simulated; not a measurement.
{"formula": "ZnS", "space_group": "F-43m", "property": "point defect", "of": {"defect": "interstitial S"}, "method": {"name": "HSE06 supercell at one k-point, with the atoms relaxed from where r²SCAN left them after a search in PBEsol, and corrected for its size, with r²SCAN's changes of energy in a larger supercell of 128 atoms", "program": "VASP 6.6.1, with our DFT code for the band gap and the permittivities, and pydefect 0.10.1 for the correction", "known_error": "This sort of defect wasn't checked systematically, but donors' levels deeper than 0.1 eV were 0.3 eV from measured ones on average, and anion vacancies' 0.5 eV; those tests had no larger supercell and no relaxation in the hybrid."}, "notes": ["Each charge's spin was chosen in PBEsol, at a k-point that splits degenerate levels, so a higher one may be the true one. Only the nearest neighbours are listed, so longer bonds may be left out.", "The remaining notes are on the crystal's structure and ground state.", "The gap in r²SCAN is typically 20 to 30% too narrow, by our tests."], "caution": "Some of these results are doubtful; see the notes after them.", "values": {"host_band_gap_eV": 3.37, "stable_charges": [1, 0, -2], "transition_levels": [{"charges": "+1/0", "above_valence_band_eV": 0.61, "below_conduction_band_eV": 2.76}, {"charges": "0/-2", "above_valence_band_eV": 3.33, "below_conduction_band_eV": 0.04}], "capture_of_a_carrier": {"charge_before": 1, "captures": "electron", "zero_phonon_line_eV": 2.76, "relaxation_energy_eV": 0.48, "mean_phonon_energy_meV": 40, "huang_rhys_factor": 12.0, "classical_barrier_to_nonradiative_capture_eV": 2.71, "emission_peak_if_radiative_eV": 2.28, "emission_width_at_300_K_eV": 0.41}}, "structure": {"cell": {"a": 5.39}, "sites": [["Zn", "4a", 0, 0, 0], ["S", "4c", 0.25, 0.25, 0.25]], "relaxed_in": "r²SCAN", "starting_structure": "a measured one from the Crystallography Open Database"}, "ground_state": {"method": "r²SCAN", "program": "our DFT code", "energy_above_hull_meV_per_atom": 0, "magnetic_order": "none"}, "notes_on_the_results": {"notes": ["Charges from +2 to −2 were calculated, in a supercell of 54 atoms whose images lie 11.4 Å apart. There, at one mean-value k-point, away from Γ, VASP relaxed 19 defect structures with PBEsol, and then, with r²SCAN, the best at each charge that the defect held. A relaxation stops, often at its first step in the second functional, once it is predicted to gain under 4 meV more in the first or 8 meV in the second, and that gain is counted. One that runs out of steps may have up to 50 meV left. The size correction (after Kumagai and Oba) uses a static permittivity of 8.5.", "VASP then relaxed the perfect cell and six of the defect's structures in HSE06, on the same lattice. The perfect cell's atoms hardly moved. The valence-band top is the perfect cell's highest level, moved by r²SCAN's step from its k-point to the true top, and the gap of 3.4 eV is HSE06's by our DFT code.", "With r²SCAN, VASP also relaxed the states that are stable or nearly so in a larger supercell, of 128 atoms whose images lie 15.2 Å apart, and corrected them likewise. That changed their energies by −0.06 eV at +2, +0.09 eV at +1, +0.02 eV at 0, −0.12 eV at −1 and −0.42 eV at −2. HSE06 wasn't run in that cell, and its energies at those charges are given the same changes.", "As the Fermi level rises through the gap, the defect's charge goes from +1 to 0, then −2. (+1/0) lies 0.61 eV above the valence-band top and 2.76 eV below the conduction-band bottom. (0/−2) lies 3.33 eV above the valence-band top and 0.04 eV below the conduction-band bottom. It takes more than one electron at once (negative U), and there the charge −1 lies 0.96 eV higher.", "Counting from the valence-band top, the study from r²SCAN's energies, in the same gap, has (+1/0) at 0.64 eV; (0/−2) at 3.23 eV.", "At a charge of −2, it has 4 Zn at 2.26 Å. At a charge of 0, it has 1 S at 2.08 Å and 2 Zn at 2.24 to 2.41 Å, and one S atom has moved 1.1 Å away from it. At a charge of +1, with one unpaired electron and 82% of the atoms' spin on two S, it has 1 S at 1.99 Å and 1 Zn at 2.31 Å, and one S atom has moved 1.1 Å away from it.", "At a charge of +2 it can rearrange, but the best such structure that was found misses being stable by 0.12 eV where it comes nearest: it has 1 S at 1.95 Å.", "The defect's own relaxation in HSE06 gained 0.03 eV at +2, 0.03 eV at +1, 0.01 eV at 0, 0.02 eV at −1 and 0.01 eV at −2.", "At a charge of +1 the defect can capture an electron from the conduction-band bottom, which frees 2.76 eV. The atoms then move, by 2.6 amu^½ Å in mass-weighted distance, and give 0.48 eV to phonons, so the emission peaks at 2.28 eV. Of that relaxation, 0.15 eV is the correction for the cell's size, mostly for the ions' polarisation beyond it. The motion and its forces are only those within the cell. By the forces that set off that motion, the phonons' mean energy is 40 meV, and so the Huang–Rhys factor is 12. That makes the band 0.33 eV wide at half its height in the cold, and 0.41 eV at 300 K. The two states' parabolas cross 2.7 eV up, which is the classical barrier to capture without light. Any error in HSE06's gap passes into these energies. Stiff modes rule the phonons' mean energy, so the Huang–Rhys factor is a lower bound. In our one test, HSE06 put the emission of C in GaN 0.6 eV too low.", "That near the conduction-band bottom, and at so high a charge, (0/−2) may not lie in the gap at all, given the error of the correction for the cell's size.", "HSE06 often makes so wide a gap too narrow, by a few tenths of an eV or, in the widest, by over 2 eV, so levels may lie further from one edge or both than is given, and one just inside the true gap may be missed."]}, "run_times": {"this_property": ["Our DFT code, r²SCAN single point (2 atoms, 6×6×6 k-mesh): 4 s on 4 vCPUs (AMD EPYC).", "Our DFT code, HSE06 single point (2 atoms, 6×6×6 k-mesh): 4 s on 16 vCPUs (AMD EPYC).", "Our DFT code, r²SCAN single point with band energies (2 atoms, 432 k-points, bands at 4 k-points): 3 s on 4 vCPUs (AMD EPYC).", "Our DFT code, r²SCAN DFPT Γ-point phonons, permittivity and Born charges with their ground state (2 atoms, 7×7×7 k-mesh, 7×7×7 k-mesh for the density and further k-points of its own for the field's response): 7 s on 4 vCPUs (AMD EPYC).", "pydefect, finite-size charge corrections, 32 runs: 1 to 5 s each on 4 vCPUs, summing to 78 s.", "Its runs, timed or not, include those on the perfect crystal, and the semilocal search for the defect's structures."]}}